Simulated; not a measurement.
{"step": "RhCl(CO)* → Rh(CO)* + Cl*", "face": "Rh(100)", "about": "Part of a network of reactions for the thermal atomic layer deposition of Rh on itself. The slab was cut from the crystal at rev-vdW-DF2's lattice (a = 3.811 Å), and is 7.6 Å thick, with its lowest 60% of atoms held. In rev-vdW-DF2 its surface energy is 14% above that of the lowest face that was tried, (111). In rev-vdW-DF2's tests of this slab with Cl, CO and an adatom, a finer k-mesh than the energies' moved an energy of adsorption by up to 0.01 eV (0.6%), a wider cell (where the site was the same) by 0.007 eV (0.4%), and more held layers by 0.02 eV (1.1%), where the percentages are of those energies' mean size.", "method": "Plane-wave PAW DFT in our DFT code. rev-vdW-DF2 made the structures and vibrations, from starts that learned potentials proposed, and r²SCAN+rVV10, optB88-vdW and RPBE are single points on those structures. optB88-vdW is close kin to rev-vdW-DF2, so their agreement shows little, and RPBE has no dispersion, so it binds large fragments too weakly. A star marks what is adsorbed. Each fragment is alone in its cell on a clean face, where a film that grows is crowded and rough. Energies are electronic, with no zero-point energy unless they say so. The slab is Rh80, with its lowest 48 atoms held, in a cell of 1.16 nm² by 25 Å, with a dipole correction. Its k-mesh is 2×2 shifted for structures and 3×3 for energies, which are extrapolated from a Gaussian smearing of 0.2 eV. Each energy had a search for lower electronic states. rev-vdW-DF2's also tested for a magnet, and the other methods have spin only where it found one. Wavenumbers are with the slab held still, so by the reduced mass the stretch of a bond to one of its atoms is too low, by up to about half where that atom is much the lighter. Reactants and products are each at their lowest found, and apart, from runs that aren't among those timed here. Atoms count as bonded within 1.22 times the sum of their covalent radii plus 0.1 Å, and hollows of different stacking aren't told apart.", "search": "The learned potential PET-MAD began 18 scans and 40 guesses with the bonds half made, and refined the lowest, which it also tried at 24 other places. Another learned potential climbed from 32 copies of the lowest tops. DFT tried 4 of the lowest paths, and a lower one may exist. Moves between sites and conformers are taken to be faster than the step. One calculator jumped between all these structures, which is the likely cause of any warning on its trajectory's energy.", "known_errors": ["Against 15 barriers of small molecules on Ru, Rh, Ir and NiAl, derived from measurements (three are those of functionals that match molecular beams, one of them RPBE), the mean absolute error was 0.41 eV (46% of the mean size) in rev-vdW-DF2, 0.50 (55%) in r²SCAN+rVV10, 0.35 (39%) in optB88-vdW and 0.16 (18%) in RPBE. On average rev-vdW-DF2 put the 7 from the gas 0.56 eV (77%) too low, the 5 splittings on the surface 0.29 eV (31%) too low and the 3 recombinations 0.28 eV (22%) too high. In rev-vdW-DF2, 29 differences between them of over 0.2 eV (0.87 on average) were 58% off, and 86% had the right sign. So rev-vdW-DF2 missed our pass mark (0.2 eV and 25%, with differences under 50% off and 85% right in sign). RPBE met it. Trends between faces are barely tested. No measured case had a halogen, a precursor or a large ligand, or was on Mo or a silicide.", "In all 26 whole reactions that were checked against tabulated enthalpies (of metal halides, carbonyls and RuO₄), all four methods put the way from the gaseous precursor to the film too far uphill, by a mean 1.6 to 1.9 eV a molecule (47% to 57% of the mean size). Their spread doesn't show this error, and how it's shared among the steps is unknown.", "A random 162 steps were searched again on PET-MAD alone, about three times as hard and from another seed. In rev-vdW-DF2 its top was over 0.1 eV lower (about 14% of a typical barrier) in 24, and that much higher in 11. Only 10 of the lower ones were converged saddles that lead to the products, and those were at most 0.5 eV lower.", "As a test of the program alone, VASP made r²SCAN+rVV10 single points on the same structures for 1099 steps of smaller fragments without spin. Its barriers differed from our DFT code's by a mean 0.004 eV (0.6% of their mean size), and by at most 0.03."], "outcome": "The top is a saddle that was converged on DFT's forces, with a negative curvature along its mode. DFT relaxations from its two sides gave the structures before and after it. Those could stop at 0.05 eV/Å, so either may be a shelf and no true minimum. The Rh–Cl distance is already 2.85 Å in the minimum before this saddle, which is past what counts as a bond. DFT also followed that first stretch, and its top lies 0.06 eV lower in rev-vdW-DF2, though that is no converged saddle.", "top_above_the_reactants_eV": {"rev-vdW-DF2": 0.15, "r²SCAN+rVV10": 0.09, "optB88-vdW": 0.19, "RPBE": 0.31, "range": "0.22 eV, 119% of their mean size (0.10 eV without RPBE)"}, "reaction_energy_eV": {"rev-vdW-DF2": -0.02, "r²SCAN+rVV10": -0.12, "optB88-vdW": 0.06, "RPBE": 0.22, "range": "0.34 eV, 324% of their mean size (0.18 eV without RPBE)", "signs": "differ"}, "rates": {"about": "By transition-state theory, at kT/h over the highest in free energy of the top and the two sides, with no tunnelling, diffusion or count of equivalent paths. Where two fragments meet, a constant is per site, and is to be multiplied by both coverages. The adsorbate's atoms vibrate harmonically on a rigid slab, with imaginary modes and those under 50 cm⁻¹ raised to that, which understates the entropy of what is loosely bound.", "°C": [200, 300, 400], "forward": {"rev-vdW-DF2_zero_point_change_to_the_top_eV": -0.02, "rev-vdW-DF2_prefactor_over_the_top_at_300_°C_per_s": "6.9e+11", "log10_rate_constant_per_s": {"rev-vdW-DF2": [10.4, 10.7, 10.9], "r²SCAN+rVV10": [11.0, 11.2, 11.3], "optB88-vdW": [10.0, 10.4, 10.6], "RPBE": [8.7, 9.3, 9.7], "range": [2.3, 1.9, 1.6], "range_without_RPBE": [1.0, 0.8, 0.7]}}, "backward": {"rev-vdW-DF2_zero_point_change_to_the_top_eV": 0.0, "rev-vdW-DF2_prefactor_over_the_top_at_300_°C_per_s": "1.9e+12", "log10_rate_constant_per_s": {"rev-vdW-DF2": [10.5, 10.8, 11.0], "r²SCAN+rVV10": [10.0, 10.4, 10.7], "optB88-vdW": [10.9, 11.1, 11.3], "RPBE": [11.2, 11.4, 11.6], "range": [1.2, 1.0, 0.9], "range_without_RPBE": [0.9, 0.7, 0.6]}}}, "in_rev-vdW-DF2": {"apart": {"RhCl(CO)*": "Rh to 4 Rh; C to 1 Rh; Cl to 1 Rh", "Rh(CO)*": "Rh to 4 Rh; C to 2 Rh", "Cl*": "Cl to 4 Rh"}, "along_the_path": {"before": {"eV_against_the_top_on_the_structures_mesh": -0.06, "parting_Rh1–Cl4_Å": 2.85, "bonded": "Rh to 4 Rh; C to 2 Rh; Cl to 2 Rh"}, "top": {"eV_against_the_top_on_the_structures_mesh": 0.0, "parting_Rh1–Cl4_Å": 4.18, "bonded": "Rh to 4 Rh; C to 2 Rh; Cl to 2 Rh"}, "after": {"eV_against_the_top_on_the_structures_mesh": -0.14, "parting_Rh1–Cl4_Å": 5.06, "bonded": "Rh to 4 Rh; C to 2 Rh; Cl to 4 Rh"}}, "at_the_top": {"bonds_to_the_slab_Å": {"Rh1–Rh(s)": [2.54, 2.54, 2.68, 2.68], "C2–Rh(s)": [2.09, 2.09], "Cl4–Rh(s)": [2.37, 2.37]}, "own_bonds_Å": {"Rh1–C2": 2.0, "C2–O3": 1.2}, "bader_charge_e": -0.64, "bader_charges_e": {"Rh1": 0.13, "C2": 0.69, "O3": -1.06, "Cl4": -0.39}, "work_function_eV": {"clean": 5.37, "with_it": 5.4}, "d_band_centre_of_the_bonded_atoms_when_clean_eV": -1.69, "largest_move_of_a_slab_atom_Å": 0.11, "wavenumbers_cm-1": "35i 95 112 140 153 167 171 244 287 331 429 1649", "structure_Å": "Rh1 0.00 0.00 1.79; C2 -2.00 0.00 1.62; O3 -2.76 0.00 2.55; Cl4 4.18 0.00 1.93; Rh(s) 1.17 -1.38 0.01; Rh(s) 1.17 1.38 0.01; Rh(s) -1.57 -1.37 0.10; Rh(s) -1.57 1.37 0.10; Rh(s) 3.84 -1.42 0.06; Rh(s) 3.84 1.41 0.06"}}, "run_times": ["a search for a fragment's poses with the learned potential PET-MAD (84 atoms): 1,311 s on 16 vCPUs (Intel Xeon).", "a search for a step's saddles with the learned potential PET-MAD (84 atoms): 641 s on 16 vCPUs (AMD EPYC).", "rev-vdW-DF2 search for a saddle and its ends in our DFT code, with the learned potential PET-MAD choosing the steps, 3 runs (84 atoms): 322 to 2,188 s each on 16 vCPUs (AMD EPYC, Intel Xeon).", "rev-vdW-DF2 relaxation of a slab in our DFT code (80 atoms): 67 s on 16 vCPUs (Intel Xeon).", "rev-vdW-DF2 single point on a slab in our DFT code, with a search for lower electronic states, 3 runs (80 to 84 atoms): 36 to 509 s each on 16 vCPUs (AMD EPYC).", "r²SCAN+rVV10 single point on a slab in our DFT code, with a search for lower electronic states, 2 runs (80 to 84 atoms): 157 to 531 s each on 16 vCPUs (AMD EPYC, Intel Xeon).", "optB88-vdW single point on a slab in our DFT code, with a search for lower electronic states, 2 runs (80 to 84 atoms): 81 to 129 s each on 16 vCPUs (AMD EPYC, Intel Xeon).", "RPBE single point on a slab in our DFT code, with a search for lower electronic states, 2 runs (80 to 84 atoms): 59 to 153 s each on 16 vCPUs (AMD EPYC, Intel Xeon).", "searches for saddles and their ends with a learned potential, and not DFT (84 atoms): 22 s on one shared H100.", "rev-vdW-DF2 force constants of an adsorbate by finite differences in our DFT code (84 atoms): 548 s on 16 vCPUs (AMD EPYC)."]}